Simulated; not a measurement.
{"formula": "Ti6PtGa", "space_group": "Pm-3", "property": "optical response and colour of a metal", "method": {"name": "r²SCAN", "program": "dft", "known_error": "In our tests on 21 metals, its reflectance near 633 nm missed the measured one by 4 percentage points in the median, but by 19 to 28 in copper, TiN and AuAl₂, and in an earlier test by 38 in VN."}, "notes": ["The spectrum is that of independent particles, without local fields or spin–orbit coupling. The free electrons' damping isn't calculated, but taken as 0.1 eV. The transitions between bands are smeared by 0.1 eV, and their lifetimes, which would smooth peaks and dips, are left out.", "A reflectance is a flat surface's at normal incidence, and the colour is that of its mirror reflection in daylight. They and ε are means over polarisations. The film is free-standing and has that mean ε, and the sunlight is AM1.5G. The sphere is far smaller than the wavelength, and a value for a range is a mean over photon energy.", "These are the figures of the magnetic order that is given, and can change much with that order. The plasma energy and colour can be far off if the moments are false.", "The lowest plasmon is taken as the first energy at which ε₁ rises through zero with an ε₂ under 2, or under 5 if that zero is sharp. The strongest peak of energy loss can lie far higher. Over 8 eV ε₁ often grazes zero, so the plasmon can be many eV wide, and another zero could have counted. Its energy hasn't been tested against measurement."], "caution": "The crystal's structure or ground state is in some doubt; see the notes after the results.", "values": {"unscreened_plasma_energy_of_free_electrons_eV": 2.89, "lowest_plasmon_eV": 16.25, "interband_onset_eV": null, "reflectance_percent": {"450 nm": 51, "550 nm": 60, "633 nm": 70, "650 nm": 72}, "permittivity_at_633_nm": {"ε1": -14, "ε2": 19}, "interband_ε2": {"0.5 eV": 75, "0.75 eV": 59, "1 eV": 51, "1.25 eV": 44, "1.5 eV": 45, "2 eV": 18, "3 eV": 12, "5 eV": 11}, "plasmonic_quality_−ε1/ε2_at_633_nm": 0.74, "colour_CIELAB": {"L*": 82, "a*": 4, "b*": 9, "C*": 10}, "sunlight_absorbed_by_an_opaque_piece_percent": 36, "daylight_through_a_10_nm_film_percent": 26, "absorption_of_a_small_sphere_in_water_um2_per_um3": {"400 to 700 nm": 17, "700 to 1350 nm": 3.2}, "mean_interband_ε2_from_800_to_2500_nm": 52}, "structure": {"cell": {"a": 5.04}, "sites": [["Ti", "6f", 0.2451, 0, 0.5], ["Pt", "1a", 0, 0, 0], ["Ga", "1b", 0.5, 0.5, 0.5]], "relaxed_in": "r²SCAN", "starting_structure": "a calculated one from the Open Quantum Materials Database"}, "ground_state": {"method": "r²SCAN", "program": "dft", "energy_above_hull_meV_per_atom": 10, "magnetic_order": "ferromagnetic", "kind_of_order_is_decided_in_this_method": false}, "notes_on_the_results": {"notes": ["The mean ε₁ first rises through zero at 0.68 eV, but with an ε₂ of 63 that is too damped to count as a plasmon. The lowest zero that is sharp, or has little loss, is the plasmon at 16.25 eV.", "Up to 8 eV, the mean ε₂ of the transitions between bands has a local peak of 12 at 4.8 eV. It is already over 1 at 0.3 eV, the lowest energy that is looked at, so no onset is given. A clear window, in which it stays under 1 just above the plasmon, is looked for only where the plasmon lies under 5 eV.", "The absorption of a small sphere of it in water has no strong, clear peak between 0.5 and 5 eV, but rises to 48 μm² per μm³ by 5 eV. The sphere's plasmon needs ε₁ near −3.5 and a small ε₂.", "The remaining notes are on the crystal's structure and ground state.", "The magnetic order is undecided, since the lowest states are too close to rank with confidence. DFT often gives a metal weak moments that the real one lacks, so this one's may not be real."]}, "run_times": {"this_property": ["r²SCAN single point with independent-particle optics (8 atoms, 686 k-points, 127 bands, k·p interpolation between the k-points, spin-polarised): 75 s on 4 vCPUs (AMD EPYC)."]}}